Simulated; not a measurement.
{"conductor": "Ir (fcc)", "boundary": "Σ3 (111)[1-10] symmetric tilt boundary (the coherent twin)", "disorientation_deg": 60.0, "guest": "Zn", "series": ["The resistance that guests add to the Σ3 (111)[1-10] symmetric tilt boundary of Ir (fcc)", "The resistance that Zn adds to conductors' grain boundaries"], "method": "Landauer transmission at zero bias between two semi-infinite perfect crystals, from plane-wave PAW DFT in our DFT code, in r²SCAN, PBEsol, LAK (the meta-GGA of Lebeda, Aschebrock and Kümmel) and PBEsol+SOC (with spin–orbit coupling), all on one structure. The junction's potential comes from a slab of 69 atoms, with about 15 Å or more of each crystal, k-points that span 38 Å or more, a Gaussian smearing of 0.1 eV and no search for lower electronic states. Each crystal's potential comes from a bulk run of its own. The plane waves fade out smoothly around 570 eV in r²SCAN, 330 eV in PBEsol, 570 eV in LAK and 330 eV in PBEsol+SOC. The conductance per area, G, is averaged over the electrons' energies at 300 K, with the atoms at rest, and is summed over 1,342 inequivalent k-points in r²SCAN, which the program refined. With G₁ and G₂ the perfect crystals' ballistic conductances, the specific resistance is 1/G − (1/G₁ + 1/G₂)/2, a formula that takes the arriving electrons' directions to be randomised. 1 fΩ m² is 10⁻¹⁵ Ω m². Those sizes and methods are of the cell with 5.21 guests per nm². The clean boundary has the same cutoffs, in its own repeat.", "structure_found_by": "The clean boundary is flat, ordered and at 0 K. 3,887 trials on interatomic potentials, ranked by the learned potential PET-MAD, proposed its forms. r²SCAN relaxed the best in a periodic bicrystal, whose boundaries are about 13 Å apart, and this is the lowest that ended soundly, or the simplest that ties with it. It was then set between two perfect crystals at r²SCAN's lattice, which were held at the offset of that bicrystal's grains, and r²SCAN relaxed the 20 Å between them again, in a slab with about 7 Å or more of each. At 1.3 guests per nm², a learned potential proposed the guest's sites, r²SCAN relaxed 2 of them, and the lowest sound one was taken. Each denser cell starts from that site in a smaller repeat, with no new search, so it needn't be the lowest form at its coverage, and whether it would form wasn't calculated. Every cell was relaxed as a bicrystal with guests at one of its two boundaries, whose grains could part and slide, and then between perfect crystals as the clean one was. The guests are an ordered array, and not a random one. The dilute guest had no moment over 0.1 μB, so no cell has spin.", "tests": "On 15 ordered grain boundaries in 11 conductors, 25 Å of each crystal in the slab changed the resistance by at most 0.5%. Relaxing a region about 10 Å thicker around each of those boundaries changed its resistance by at most 2%. As a second code, SIESTA with TBtrans repeated 200 of our smaller ordered boundaries in PBEsol, on the same structures and by the same formula. Of those, 95 had a guest, and 183 were drawn at random. It gave no result on 2 more. Our DFT code's whole resistance differed from SIESTA's by a median 1.3%, and by at most 20%. In seven null tests, in which the guest was the host's own atom in a shaken supercell, the resistance came within 1.5% of the clean boundary's, and our margin for a real change is twice that. Without the refined run, what the guests add in the main method moved by a median 0.2% of the clean boundary's resistance, and by at most 3%, in 51 cells of 19 cases. A null test at copper's coherent twin was then 3.6% off, so without that run the margin is 7% at a boundary that reflects under a tenth.", "lab_check": "We found no usable measurement of what a known amount of an impurity adds to a boundary's resistance. On elemental metals' clean boundaries this method missed its lab check, as in earlier studies, since real polycrystals resisted up to several times as much.", "the_dilute_site": {"about": "In r²SCAN, PBEsol and RPBE, on r²SCAN's structures, scaled to each method's lattice, at a fixed length and at 0 K. A negative energy favours the boundary over the guest's lowest site in the bulk. In 20 tests, twice the area moved such an energy by about 0.04 eV on average (3 to 6% of the mean size), and by 0.2 eV at most. The lab check above isn't of these energies.", "sort": "in place of Ir", "distance_from_the_boundary's_plane_A": 0.0, "segregation_energy_eV": {"r²SCAN": -0.2, "PBEsol": -0.21, "RPBE": -0.19}}, "by_coverage": [{"guests_per_nm2": 1.3, "guests'_spacing_along_their_rows_and_between_those_A": [9.4, 8.2], "doubts": ["Some of these results are doubtful; see the notes after them."], "results": {"r²SCAN": {"specific_resistance_fOhm_m2": 0.207, "conductance_per_fOhm_m2": 1.36, "perfect_crystal's_ballistic_conductance_per_fOhm_m2": 1.89, "percent_of_channels_reflected": 28.1, "program's_estimate_of_the_k_sum's_error_in_the_conductance_percent": 0.7}, "PBEsol": {"specific_resistance_fOhm_m2": 0.204, "conductance_per_fOhm_m2": 1.378, "perfect_crystal's_ballistic_conductance_per_fOhm_m2": 1.92, "percent_of_channels_reflected": 28.1, "program's_estimate_of_the_k_sum's_error_in_the_conductance_percent": 0.8}, "LAK": {"specific_resistance_fOhm_m2": 0.213, "conductance_per_fOhm_m2": 1.332, "perfect_crystal's_ballistic_conductance_per_fOhm_m2": 1.86, "percent_of_channels_reflected": 28.4, "program's_estimate_of_the_k_sum's_error_in_the_conductance_percent": 0.7}, "PBEsol+SOC": {"specific_resistance_fOhm_m2": 0.243, "conductance_per_fOhm_m2": 1.259, "perfect_crystal's_ballistic_conductance_per_fOhm_m2": 1.81, "percent_of_channels_reflected": 30.6, "program's_estimate_of_the_k_sum's_error_in_the_conductance_percent": 0.8}}, "clean_boundary's_specific_resistance_fOhm_m2": {"r²SCAN": 0.0979, "PBEsol": 0.0965, "LAK": 0.0996, "PBEsol+SOC": 0.138}, "added_resistance_fOhm_m2": {"r²SCAN": 0.109, "PBEsol": 0.107, "LAK": 0.114, "PBEsol+SOC": 0.105}, "added_as_percent_of_the_clean": {"r²SCAN": 111, "PBEsol": 111, "LAK": 114, "PBEsol+SOC": 76}, "agreement": "All 4 methods with a value have it raise the resistance, by 76% to 114%.", "in_r²SCAN": {"guest's_neighbours_within_1.25_times_its_shortest_bonds_A": {"Ir": [2.72, 2.72, 2.72, 2.72, 2.72, 2.72, 2.72, 2.72, 2.72, 2.72, 2.73, 2.73]}, "widening_over_the_clean_boundary_A": -0.01, "grains'_slide_from_the_start_A": 0.0, "largest_change_in_a_distance_under_3.5_A_from_the_start_A": 0.0, "guest's_Bader_charge_e": 0.69}, "notes_on_the_results": {"doubts": ["In r²SCAN and PBEsol and LAK and PBEsol+SOC this cell or the clean one lacks the second, refined self-consistent run, so their difference is less sure."]}}, {"guests_per_nm2": 3.12, "guests'_spacing_along_their_rows_and_between_those_A": [4.7, 6.8], "doubts": ["Some of these results are doubtful; see the notes after them."], "results": {"r²SCAN": {"specific_resistance_fOhm_m2": 0.354, "conductance_per_fOhm_m2": 1.131, "perfect_crystal's_ballistic_conductance_per_fOhm_m2": 1.89, "percent_of_channels_reflected": 40.1, "program's_estimate_of_the_k_sum's_error_in_the_conductance_percent": 0.8}, "PBEsol": {"specific_resistance_fOhm_m2": 0.349, "conductance_per_fOhm_m2": 1.147, "perfect_crystal's_ballistic_conductance_per_fOhm_m2": 1.91, "percent_of_channels_reflected": 40.0, "program's_estimate_of_the_k_sum's_error_in_the_conductance_percent": 0.8}, "LAK": {"specific_resistance_fOhm_m2": 0.366, "conductance_per_fOhm_m2": 1.105, "perfect_crystal's_ballistic_conductance_per_fOhm_m2": 1.86, "percent_of_channels_reflected": 40.5, "program's_estimate_of_the_k_sum's_error_in_the_conductance_percent": 0.8}, "PBEsol+SOC": {"specific_resistance_fOhm_m2": 0.392, "conductance_per_fOhm_m2": 1.06, "perfect_crystal's_ballistic_conductance_per_fOhm_m2": 1.81, "percent_of_channels_reflected": 41.5, "program's_estimate_of_the_k_sum's_error_in_the_conductance_percent": 0.9}}, "clean_boundary's_specific_resistance_fOhm_m2": {"r²SCAN": 0.0979, "PBEsol": 0.0965, "LAK": 0.0996, "PBEsol+SOC": 0.138}, "added_resistance_fOhm_m2": {"r²SCAN": 0.257, "PBEsol": 0.253, "LAK": 0.267, "PBEsol+SOC": 0.254}, "added_as_percent_of_the_clean": {"r²SCAN": 262, "PBEsol": 262, "LAK": 268, "PBEsol+SOC": 185}, "agreement": "All 4 methods with a value have it raise the resistance, by 185% to 268%.", "in_r²SCAN": {"guest's_neighbours_within_1.25_times_its_shortest_bonds_A": {"Ir": [2.71, 2.71, 2.72, 2.72, 2.72, 2.72, 2.72, 2.72, 2.73, 2.73, 2.74, 2.74]}, "widening_over_the_clean_boundary_A": -0.01, "grains'_slide_from_the_start_A": 0.0, "largest_change_in_a_distance_under_3.5_A_from_the_start_A": 0.04, "guest's_Bader_charge_e": 0.68}, "notes_on_the_results": {"doubts": ["In r²SCAN and PBEsol and LAK and PBEsol+SOC this cell or the clean one lacks the second, refined self-consistent run, so their difference is less sure."]}}, {"guests_per_nm2": 5.21, "guests'_spacing_along_their_rows_and_between_those_A": [4.7, 4.1], "doubts": ["Some of these results are doubtful; see the notes after them."], "results": {"r²SCAN": {"specific_resistance_fOhm_m2": 0.601, "conductance_per_fOhm_m2": 0.8863, "perfect_crystal's_ballistic_conductance_per_fOhm_m2": 1.9, "percent_of_channels_reflected": 53.3, "program's_estimate_of_the_k_sum's_error_in_the_conductance_percent": 0.8}, "PBEsol": {"specific_resistance_fOhm_m2": 0.587, "conductance_per_fOhm_m2": 0.902, "perfect_crystal's_ballistic_conductance_per_fOhm_m2": 1.92, "percent_of_channels_reflected": 53.0, "program's_estimate_of_the_k_sum's_error_in_the_conductance_percent": 0.9}, "LAK": {"specific_resistance_fOhm_m2": 0.634, "conductance_per_fOhm_m2": 0.8536, "perfect_crystal's_ballistic_conductance_per_fOhm_m2": 1.86, "percent_of_channels_reflected": 54.1, "program's_estimate_of_the_k_sum's_error_in_the_conductance_percent": 0.9}, "PBEsol+SOC": {"specific_resistance_fOhm_m2": 0.665, "conductance_per_fOhm_m2": 0.8234, "perfect_crystal's_ballistic_conductance_per_fOhm_m2": 1.82, "percent_of_channels_reflected": 54.7, "program's_estimate_of_the_k_sum's_error_in_the_conductance_percent": 0.9}}, "clean_boundary's_specific_resistance_fOhm_m2": {"r²SCAN": 0.0979, "PBEsol": 0.0965, "LAK": 0.0996, "PBEsol+SOC": 0.138}, "added_resistance_fOhm_m2": {"r²SCAN": 0.503, "PBEsol": 0.491, "LAK": 0.534, "PBEsol+SOC": 0.527}, "added_as_percent_of_the_clean": {"r²SCAN": 514, "PBEsol": 508, "LAK": 536, "PBEsol+SOC": 383}, "agreement": "All 4 methods with a value have it raise the resistance, by 383% to 536%.", "in_r²SCAN": {"guest's_neighbours_within_1.25_times_its_shortest_bonds_A": {"Ir": [2.71, 2.71, 2.71, 2.71, 2.71, 2.71, 2.72, 2.72, 2.72, 2.72, 2.72, 2.72]}, "widening_over_the_clean_boundary_A": -0.02, "grains'_slide_from_the_start_A": 0.0, "largest_change_in_a_distance_under_3.5_A_from_the_start_A": 0.06, "guest's_Bader_charge_e": 0.67}, "notes_on_the_results": {"doubts": ["In r²SCAN and PBEsol and LAK and PBEsol+SOC this cell or the clean one lacks the second, refined self-consistent run, so their difference is less sure."]}}], "the_boundary": {"about": "In r²SCAN, for the clean boundary in the periodic bicrystal. A bond joins atoms within 3.28 Å. An atom is disturbed if its neighbours lie, as a root mean square, over a tenth of the shortest bond from their places in either grain. So small an energy is sensitive to the k-points. ", "lattice_constants_A": [3.845, 3.845, 3.845], "energy_J_m2": 0.236, "excess_volume_A3_per_A2": 0.0, "repeat's_area_A2": 6.4, "the_boundary's_plane_is": "a mirror", "disturbed_atoms_per_nm2": 15.6, "net_bonds_missing_per_nm2": 0.0, "shortest_distances_A": {"bicrystal": {"Ir–Ir": 2.71}, "bulk": {"Ir–Ir": 2.72}}}, "structure_at_5.21_guests_per_nm2": {"guest's_place_among_the_atoms_between_counted_from_0": 12, "repeat_in_the_plane_A": [[4.0782, -2.3546, 0.0], [4.0782, 2.3546, 0.0]], "lower_crystal": {"fills_the_heights_below_A": 3.334, "vectors_A": [[1.3594, -2.3546, 0.0], [2.7188, 0.0, 0.0], [1.3594, -0.7849, 2.2199]], "atoms_A": [["Ir", 3.398, 1.179, 6.664]]}, "atoms_between_A": [["Ir", 6.115, -0.392, 4.447], ["Ir", 0.679, -0.388, 4.447], ["Ir", 3.4, -0.392, 4.447], ["Ir", 3.398, 1.179, 6.654], ["Ir", 2.039, -1.176, 6.654], ["Ir", 4.758, -1.176, 6.699], ["Ir", 4.758, 0.398, 8.884], ["Ir", 2.043, 0.392, 8.884], ["Ir", 3.394, -1.963, 8.884], ["Ir", 6.119, -0.39, 11.105], ["Ir", 0.679, -0.393, 11.105], ["Ir", 3.396, -0.39, 11.105], ["Zn", 4.758, -1.176, 13.307], ["Ir", 3.398, 1.179, 13.308], ["Ir", 2.039, -1.175, 13.308], ["Ir", 6.119, -0.39, 15.511], ["Ir", 0.679, -0.393, 15.511], ["Ir", 3.396, -0.39, 15.51], ["Ir", 2.043, 0.392, 17.731], ["Ir", 4.757, 0.399, 17.731], ["Ir", 3.394, -1.963, 17.731], ["Ir", 4.758, -1.176, 19.916], ["Ir", 3.398, 1.179, 19.961], ["Ir", 2.039, -1.176, 19.961], ["Ir", 6.115, -0.392, 22.168], ["Ir", 3.4, -0.392, 22.168], ["Ir", 0.679, -0.388, 22.168]], "upper_crystal": {"fills_the_heights_above_A": 23.282, "vectors_A": [[-1.3594, 2.3546, 0.0], [-2.7188, 0.0, 0.0], [-1.3594, 0.7849, 2.2199]], "atoms_A": [["Ir", 3.398, 1.179, 19.952]]}}, "run_times": ["r²SCAN relaxation between two leads, in our DFT code, 2 runs (15 to 45 atoms): 10 to 186 s each on 16 vCPUs (AMD EPYC, AMD EPYC 9755).", "r²SCAN relaxation of a bicrystal and its third vector, in our DFT code (144 atoms): 16 s on one H100.", "r²SCAN relaxation of a bicrystal and its third vector, in our DFT code (144 atoms): 71 s on 32 vCPUs (AMD EPYC 9755).", "r²SCAN relaxation between two leads, in our DFT code, 2 runs (75 to 180 atoms): 168 to 611 s each on 32 vCPUs (AMD EPYC).", "r²SCAN transmission in our DFT code (276 atoms): 574 s on one H100.", "PBEsol transmission in our DFT code (276 atoms): 568 s on one H100.", "LAK transmission in our DFT code, in which at least one calculation stopped for want of memory: 592 s on 32 vCPUs (AMD EPYC).", "LAK transmission in our DFT code (276 atoms): 570 s on one H100.", "PBEsol+SOC transmission in our DFT code, 3 runs (23 to 276 atoms): 32 to 3,013 s each on one H100.", "r²SCAN transmission in our DFT code, 2 runs (23 to 69 atoms): 168 to 1,801 s each on 16 vCPUs (AMD EPYC, Intel Xeon 6975P-C).", "PBEsol transmission in our DFT code, 2 runs (23 to 69 atoms): 119 to 1,272 s each on 16 vCPUs (AMD EPYC, Intel Xeon).", "LAK transmission in our DFT code, 2 runs (23 to 69 atoms): 182 to 1,330 s each on 16 vCPUs (AMD EPYC, Intel Xeon 6975P-C).", "r²SCAN relaxation of a bicrystal and its third vector, in our DFT code, 4 runs (36 to 60 atoms): 13 to 177 s each on 16 vCPUs (AMD EPYC 9755, Intel Xeon 6975P-C).", "r²SCAN transmission in our DFT code (115 atoms): 1,091 s on 32 vCPUs (AMD EPYC).", "PBEsol transmission in our DFT code (115 atoms): 1,576 s on 32 vCPUs (Intel Xeon).", "LAK transmission in our DFT code (115 atoms): 1,192 s on 32 vCPUs (AMD EPYC).", "PBEsol+SOC transmission in our DFT code (69 atoms): 3,030 s on 32 vCPUs (AMD EPYC)."]}